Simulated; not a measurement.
{"formula": "Sr3Be2O5", "space_group": "P2_1/c", "property": "Seebeck coefficient against doping and temperature", "of": {"carriers": "holes"}, "method": {"name": "Boltzmann equation at a constant relaxation time, on HSE06's bands with spin–orbit coupling, as our own script fitted them to its levels and r²SCAN's", "program": "The DFT code and BoltzTraP2 26.3.1", "known_error": "In our only tests with gaps over 1 eV in r²SCAN, on three oxides and TiCoSb, whose gaps reach 2.2 eV, it fell short of all 14 measured coefficients, typically by a third. Our checks add no k-points between the lines that a note describes, so a value can occasionally be off by several times what they show, above all where many bands cross near an edge, as in a supercell."}, "notes": ["Each mass is that of one parabolic band with as many holes and the same conductivity or Seebeck coefficient.", "The values without an axis are for grains of all orientations side by side. In so low a symmetry the axes are the conductivity's principal ones, which are found anew at each doping and temperature.", "While one sign of carrier conducts, the coefficient depends on how the relaxation time changes with energy, and not on its length. The second set of values has scattering in proportion to the density of states, which in doped crystals missed measurements by more, nearly always falling short, and sometimes had the wrong sign.", "Doping only moves the Fermi level in the static crystal's bands, which is crude at 10²¹ per cm³. Phonon drag and polarons are left out, and whether the crystal can be so doped or so heated isn't calculated.", "The remaining notes are on the crystal's structure and ground state.", "The gap in r²SCAN is typically 20 to 30% too narrow, by our tests."], "caution": "Some of these results are doubtful; see the notes after them.", "values": {"net_doping_per_cm3": [1e+18, 1e+19, 1e+20, 1e+21], "seebeck_coefficient_microvolt_per_K": {"300 K": [636, 439, 250, 103], "600 K": [758, 560, 364, 180], "900 K": [824, 626, 428, 236]}, "seebeck_coefficient_with_scattering_by_density_of_states_microvolt_per_K": {"300 K": [557, 360, 168, 11], "600 K": [672, 474, 277, 90], "900 K": [742, 543, 345, 151]}, "seebeck_coefficient_by_axis_microvolt_per_K": {"best conducting": {"300 K": [624, 426, 235, 81], "600 K": [732, 534, 337, 151], "900 K": [792, 594, 396, 202]}, "second": {"300 K": [660, 462, 275, 127], "600 K": [784, 586, 389, 203], "900 K": [845, 647, 449, 255]}, "third": {"300 K": [661, 464, 279, 141], "600 K": [805, 607, 411, 227], "900 K": [870, 671, 473, 280]}}, "conductivity_over_relaxation_time_1e18_per_ohm_m_s": {"300 K": [0.012, 0.12, 1.1, 7.7], "600 K": [0.0056, 0.056, 0.55, 4.5], "900 K": [0.0032, 0.032, 0.32, 2.9]}, "conductivity_over_relaxation_time_by_axis_1e18_per_ohm_m_s": {"best conducting": {"300 K": [0.023, 0.22, 2.1, 13], "600 K": [0.0093, 0.093, 0.9, 6.8], "900 K": [0.0047, 0.047, 0.46, 3.9]}, "second": {"300 K": [0.0085, 0.084, 0.82, 7.0], "600 K": [0.0051, 0.051, 0.5, 4.4], "900 K": [0.0033, 0.033, 0.32, 3.0]}, "third": {"300 K": [0.0037, 0.037, 0.36, 3.1], "600 K": [0.0024, 0.024, 0.24, 2.2], "900 K": [0.0018, 0.018, 0.17, 1.6]}}, "fermi_level_below_the_valence_band_top_eV": {"300 K": [-0.13, -0.07, 0.0, 0.08], "600 K": [-0.34, -0.22, -0.1, 0.03], "900 K": [-0.59, -0.41, -0.23, -0.04]}, "conductivity_mass_in_electron_masses": {"300 K": [2.4, 2.4, 2.6, 3.7], "600 K": [5.0, 5.0, 5.2, 6.3], "900 K": [8.7, 8.7, 8.8, 9.9]}, "seebeck_mass_in_electron_masses": {"300 K": [3.0, 3.0, 3.1, 3.7], "600 K": [3.9, 3.9, 3.9, 4.0], "900 K": [4.3, 4.3, 4.3, 4.3]}, "highest_power_factor_over_relaxation_time_1e10_W_per_m_K2_s": {"300 K": 9.0, "600 K": 14, "900 K": 16}, "doping_at_that_power_factor_per_cm3": {"300 K": 5e+20, "600 K": 1e+21, "900 K": 1e+21}, "seebeck_coefficient_at_that_power_factor_microvolt_per_K": {"300 K": 144, "600 K": 180, "900 K": 236}, "gap_of_these_bands_eV": 5.45}, "structure": {"cell": {"a": 3.715, "b": 9.599, "c": 7.902, "beta": 99.15}, "sites": [["Sr", "2a", 0, 0, 0], ["Sr", "4e", 0.4299, 0.1811, 0.6572], ["Be", "4e", 0.131, 0.6066, 0.1447], ["O", "2c", 0, 0, 0.5], ["O", "4e", 0.0087, 0.7396, 0.6217], ["O", "4e", 0.422, 0.5599, 0.2961]], "relaxed_in": "r²SCAN", "starting_structure": "a calculated one from the Open Quantum Materials Database"}, "ground_state": {"method": "r²SCAN", "program": "dft", "energy_above_hull_meV_per_atom": 3, "magnetic_order": "none"}, "notes_on_the_results": {"notes": ["The bands are r²SCAN's, corrected by a fit to HSE06's own levels at 39 k-points. Near the edges the fit misses a point that is left out of it by about 5 meV, on average.", "The bands have a gap of 5.45 eV, against a gap of 4.54 eV in r²SCAN with spin–orbit coupling.", "Within 0.3 eV of their top, the valence bands have maxima at the zone-boundary point k = (0.5, 0, 0) (one valley), at Γ (one valley, 0.07 eV lower), at the zone-boundary point k = (0.5, 0, 0) (one valley, 0.13 eV lower) and at a point near k = (0.26, 0, −0.42) (2 valleys, 0.20 eV lower). Here k is in the reciprocal axes of the conventional cell. Valleys with a barrier of under 15 meV between them count as one. Where two bands cross, the interpolation can make the crossing look like a valley.", "The sums count the calculated bands' states within 1.2 eV of the band edges, with BoltzTraP2's limit on the Fermi function's argument (fd._FD_XMAX) set to 60. For the second set, our script finds the mean squared velocity at each energy in bins of 0.005 meV, on up to eight randomly shifted k-meshes.", "BoltzTraP2 interpolated the bands from 543 k-points that symmetry leaves distinct, and misses further points near the edges by about 1 meV. The crystal's lattice planes lie up to 9.6 Å apart, so each k-point near a band edge was put on a line of 12 across the zone, at right angles to those planes. As a check, the sums were repeated with lines of half as many, and with a Fourier series that is smoother from one line to the next, each time with other random shifts. That changes the given tables of Seebeck coefficients and conductivities by 4% or less, with a coefficient's size taken as at least 86 μV/K and at most 500.", "The highest power factor is sought among the dopings of 10¹⁷ to 10²¹ per cm³ that give the coefficient the carriers' own sign, and leave the Fermi level within 0.5 eV of the gap. At 600 and 900 K it is still rising at one of those limits."]}, "run_times": {"this_property": ["r²SCAN+SOC single point with band energies, 5 runs (20 atoms, 36 k-points): from 15 s (bands at 7 k-points) to 50 s (bands at 50 k-points) on 16 vCPUs (Intel Xeon), summing to 2.9 min.", "Gaussian-process model of a hybrid's correction to the bands, 3 runs: 2 to 3 s each on 4 vCPUs (AMD EPYC), summing to 7 s.", "HSE06+SOC single point with band energies, 2 runs (20 atoms, 20 k-points, light settings): 92 s (bands at 12 k-points) and 2.9 min (bands at 18 k-points) on 16 vCPUs (Intel Xeon).", "r²SCAN+SOC single point with band energies, 4 runs (20 atoms, 36 k-points): from 44 s to 88 s (both of those: bands at 90 k-points) on 16 vCPUs (Intel Xeon), summing to 4.2 min.", "BoltzTraP2, band interpolation and Boltzmann transport, 3 runs (20 atoms, 21 bands): from 38 s (543 irreducible k-points) to 46 s (339 irreducible k-points) on 4 vCPUs (AMD EPYC), summing to 2.1 min.", "BoltzTraP2, band interpolation and search for valleys (20 atoms, 21 bands, 188 irreducible k-points): 3 s on 4 vCPUs (AMD EPYC).", "Together these used 3.2 vCPU-hours."]}}